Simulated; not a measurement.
{"formula": "Cr2Se3", "space_group": "P-1", "property": "magnetic ground state among collinear orders", "method": {"name": "r²SCAN", "program": "dft", "known_error": "On metals of V to Ni other than oxides and halides in our tests, it told rightly whether a magnet has a net moment or is an antiferromagnet in 82 of 96, made strong magnets' net moments 14% too large on average, and gave moments to 13 of 22 that have no magnetic order. Its competing phases and elements may have used any of our builds. Put on one zero, their energies agreed within 0.13 meV per atom in nine of ten, but about one magnetic run in fifty ended in another state."}, "notes": ["The moments are spins alone, and a site's is that within a sphere whose radius is about 0.4 of its atom's shortest bond.", "A label such as Cr1 counts that element's sites, in the structure's order.", "The polarisation is averaged over about 0.1 eV.", "Without a U, r²SCAN can turn an insulating sulfide or selenide with moments into a metal, as r²SCAN did GaV₄S₈ in our tests, though most such metals had no gap in HSE06 either.", "r²SCAN can give a metal moments that are too large, or that the real one lacks, and can choose the wrong order.", "r²SCAN's large moments on Cr made several metals' volumes over 5% too large in our tests."], "caution": "Some of these results are doubtful; see the notes after them.", "values": {"magnetic_order": "ferromagnetic", "kind_of_order_is_decided_in_this_method": true, "net_moment_μB_per_formula_unit": 6.0, "magnetisation_T": 0.69, "site_moments_μB": {"Cr1": 2.93, "Cr2": 2.9, "Cr3": 2.91, "Cr4": 3.05, "Se1": -0.15, "Se2": -0.14, "Se3": -0.13, "Se4": -0.15, "Se5": -0.16, "Se6": -0.13}, "spin_polarisation_at_fermi_level_percent": 100, "whole_band_gap_of_the_insulating_spin_eV": 1.23, "list_of_orders": [{"order": "parallel spins", "energy_meV_per_magnetic_atom": 0}, {"order": "spins opposed in all of the Cr2–Cr4 pairs at 3.10 Å, none of the Cr1–Cr4 pairs at 3.14 Å, none of the Cr1–Cr1 pairs at 3.57 Å, all of the Cr2–Cr2 pairs at 3.63 Å, none of the Cr3–Cr4 pairs at 4.62 Å, half at 4.68 Å and all at 4.71 Å", "energy_meV_per_magnetic_atom": 17.8}, {"order": "spins opposed in all of the Cr2–Cr4 pairs at 3.10 Å, none of the Cr1–Cr4 pairs at 3.14 Å, none of the Cr1–Cr1 pairs at 3.57 Å, none of the Cr2–Cr2 pairs at 3.63 Å, none of the Cr3–Cr4 pairs at 4.62 Å, half at 4.68 Å and all at 4.71 Å", "energy_meV_per_magnetic_atom": 18.3}]}, "structure": {"cell": {"a": 6.913, "b": 7.306, "c": 8.624, "alpha": 90.61, "beta": 104, "gamma": 105.01}, "sites": [["Cr", "2i", 0.0106, 0.2593, 0.4823], ["Cr", "2i", 0.3103, 0.0658, 0.8412], ["Cr", "2i", 0.3231, 0.5928, 0.8271], ["Cr", "2i", 0.3294, 0.8269, 0.325], ["Se", "2i", 0.0508, 0.7584, 0.8111], ["Se", "2i", 0.0575, 0.2688, 0.7911], ["Se", "2i", 0.2752, 0.0624, 0.5291], ["Se", "2i", 0.271, 0.5745, 0.5262], ["Se", "2i", 0.3984, 0.0942, 0.1403], ["Se", "2i", 0.4118, 0.6108, 0.1331]], "relaxed_in": "r²SCAN", "starting_structure": "a calculated one from the Alexandria database"}, "ground_state": {"method": "r²SCAN", "program": "dft", "energy_above_hull_meV_per_atom": 12}, "notes_on_the_results": {"notes": ["By their coarse meshes of k-points, the list's energies can be several meV off.", "The crystal lies 12 meV per atom above another structure of this formula, a measured one (COD 1527062) in space group R-3.", "This is the lowest state found from 43 collinear starts. The list's distances and energies, per Cr, are from rougher runs with fewer k-points, on the structure relaxed from parallel spins. With the two compared states relaxed and with the full k-points, the best other state (spins opposed in none of the Cr2–Cr4 pairs at 3.10 Å, all of Cr1–Cr4 at 3.14 Å, all of Cr1–Cr1 at 3.57 Å, none of Cr2–Cr2 at 3.63 Å, all of Cr3–Cr4 at 4.62 Å, none at 4.68 Å and none at 4.71 Å) lies 9.5 meV per Cr higher. The list leaves out further states, from +19.2 up.", "It is a half-metal, with its gap in the minority spin."]}}